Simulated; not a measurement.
{"formula": "SnS", "space_group": "Cmcm", "property": "spin–orbit splittings at the band edges", "method": {"name": "r²SCAN with spin–orbit coupling", "program": "dft", "known_error": "In our tests on 11 semiconductors with no atom heavier than tellurium, r²SCAN's split-off energies were typically 5% under the measured ones (in Carrier and Wei, arXiv:cond-mat/0403409), while its gaps are usually too narrow, and its spin splittings have had only one test against measurement (Sakano et al., arXiv:1205.3005)."}, "notes": ["The bands, and so the gap, were made self-consistent with spin–orbit coupling, with no atom moved.", "The crystal has an inversion, which with time reversal keeps every level twofold, so no band's spins are split.", "Coordinates of k are in the reciprocal axes of the conventional cell.", "The remaining notes are on the crystal's structure and ground state.", "A real form can lie above another if it is made at high pressure or temperature. DFT can also misrank two forms, as r²SCAN puts rutile above anatase, and hcp Co above bcc."], "caution": "The crystal's structure or ground state is in some doubt; see the notes after the results.", "structure": {"cell": {"a": 4.062, "b": 11.566, "c": 4.063}, "sites": [["Sn", "4c", 0, 0.1251, 0.25], ["S", "4c", 0, 0.3476, 0.25]], "relaxed_in": "r²SCAN+rVV10", "starting_structure": "a calculated one from the Materials Project"}, "values": {"r²SCAN_gap_without_the_coupling_eV": 0.33, "r²SCAN_gap_with_the_coupling_eV": 0.31, "valence_top_at": "near k = (0.42, 1, 0)", "conduction_bottom_at": "zone-boundary point k = (0, 1, 0)", "valence_spin_splitting_meV": 0, "valence_spin_splitting_coefficient_α_eV_Å": 0, "conduction_spin_splitting_meV": 0, "conduction_spin_splitting_coefficient_α_eV_Å": 0}, "measured": ["Measured on SnS (orthorhombic, Pnma): band gap 1.09 eV (300 K).", "Measured on SnS (orthorhombic, Pnma): band gap 1.07 eV (ceramic).", "Measured on SnS (orthorhombic distorted rocksalt): band gap 1.1 eV."], "ground_state": {"method": "r²SCAN+rVV10", "program": "dft", "energy_above_hull_meV_per_atom": 23, "magnetic_order": "none"}, "notes_on_the_results": {"notes": ["Without the coupling, neither edge is a threefold level that lies clear of the other bands, so no split-off energy is given.", "The remaining notes are on the crystal's structure and ground state.", "The crystal lies 23 meV per atom above another structure of this formula, a measured one (COD 8104281) in space group Pnma.", "In r²SCAN+rVV10, a gap as narrow as this crystal's is often half the real one, or less."]}, "run_times": {"this_property": ["r²SCAN single point, 2 runs (4 atoms): 3 s (120 k-points) and 4 s (400 k-points) on 4 vCPUs.", "r²SCAN single point with band energies, 4 runs (4 atoms, 240 k-points): from 4 s (bands at 35 k-points) to 9 s (bands at 239 k-points) on 4 vCPUs (Intel Xeon), summing to 21 s.", "r²SCAN+SOC single point with band energies (4 atoms, 160 k-points, with a search for the band edges): 17 s on 16 vCPUs (AMD EPYC).", "Together these used 6.4 vCPU-minutes."]}}